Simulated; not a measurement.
{"formula": "AgCdBr3", "space_group": "P2_1/m", "property": "effective masses", "method": {"name": "r²SCAN+rVV10 without spin–orbit coupling or phonons, as the bare bands' conductivity masses, averaged over each edge's carriers at 300 K", "program": "The DFT code and BoltzTraP2 26.3.1", "known_error": "We have no test on bands as narrow as its holes', whose masses depend strongly on the functional, and whose real carriers often hop as small polarons, while in our tests the electrons' masses of 12 semiconductors were 8% off HSE06's."}, "notes": ["A carrier's mass is the harmonic mean over directions.", "The distance to the next band is the least at one k-point, among the states within 0.1 eV of the edge.", "Coordinates of k are in the reciprocal axes of the conventional cell.", "The remaining notes are on the crystal's structure and ground state.", "r²SCAN+rVV10 puts Cu's and Ag's filled d levels too high, so such a compound's gap is typically 1 to 2 eV too narrow, and can close."], "caution": "The crystal's structure or ground state is in some doubt; see the notes after the results.", "values": {"electron_mass_mₑ": 0.26, "electron_masses_by_direction_mₑ": {"at 11° from a": 0.25, "along b": 0.26, "at 11° from the normal to the ab plane": 0.27}, "electron_density_of_states_mass_mₑ": 0.26, "effective_density_of_conduction_states_at_300_K_per_cm3": 3.2e+18, "conduction_bottom_at": "Γ", "distance_to_the_next_conduction_band_eV": 1.22, "hole_mass_mₑ": 4.2, "hole_masses_by_direction_mₑ": {"at 6° from the normal to the ab plane": 2.8, "at 6° from a": 5.5, "along b": 6.0}, "hole_density_of_states_mass_mₑ": 5.9, "effective_density_of_valence_states_at_300_K_per_cm3": 3.6e+20, "valence_top_at": "zone-boundary point k = (0.5, 0, 0)", "distance_to_the_next_valence_band_eV": 0.04}, "structure": {"cell": {"a": 6.867, "b": 4.06, "c": 9.881, "beta": 100.33}, "sites": [["Ag", "2e", 0.2118, 0.25, 0.4717], ["Cd", "2e", 0.3626, 0.25, 0.8376], ["Br", "2e", -0.0095, 0.25, 0.6858], ["Br", "2e", 0.5366, 0.25, 0.3382], ["Br", "2e", 0.7374, 0.25, -0.0067]], "relaxed_in": "r²SCAN+rVV10", "starting_structure": "a calculated one from the Alexandria database"}, "ground_state": {"method": "r²SCAN+rVV10", "program": "dft", "energy_above_hull_meV_per_atom": 30, "magnetic_order": "none"}, "notes_on_the_results": {"notes": ["The remaining notes are on the crystal's structure and ground state.", "The crystal's relaxation moved far from the starting structure."]}, "run_times": {"this_property": ["r²SCAN+rVV10 single point with band energies, 6 runs (10 atoms, 36 k-points): from 9 s (bands at 63 k-points) to 25 s (bands at 320 k-points) on 16 vCPUs (Intel Xeon), summing to 97 s.", "r²SCAN+rVV10 single point with band energies (10 atoms, 36 k-points, bands at 1 k-point): 12 s on 4 vCPUs (Intel Xeon).", "BoltzTraP2, band interpolation and Boltzmann transport (10 atoms, 5 bands, 685 irreducible k-points): 30 s on 4 vCPUs (AMD EPYC).", "Together these used 29 vCPU-minutes."]}}